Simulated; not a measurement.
{"formula": "Na2PaBr6", "space_group": "P4_2/mnm", "property": "refractive index and optical absorption", "method": {"name": "r²SCAN+rVV10 by independent particles, moved to HSE06's gap, without excitons, local fields, phonons or spin–orbit coupling", "program": "dft", "known_error": "We have no test on magnets, and in our tests on 54 other crystals with direct gaps over 1.2 eV, it missed the refractive index measured below the gap by 3% on average."}, "notes": ["Spin–orbit coupling, which is left out, splits a partly filled f shell, and may change the gap and this spectrum markedly.", "The onsets share the error of HSE06's gap. We have no test on such magnets, and in our tests on four magnetic dioxides of actinides HSE06 missed the measured gap by 0.3 eV on average.", "The remaining notes are on the crystal's structure and ground state.", "Few compounds of Pa have been made, so a missing competing phase is likelier than usual.", "A partly filled 5f shell has several states in r²SCAN, and a calculation can end in one that is up to 0.1 eV per atom above the lowest, with another gap and another ranking of the magnetic orders.", "r²SCAN puts the filled 5f levels of protactinium too high and the empty ones too low, so the real gap may be much wider than r²SCAN's, as it was by 1.5 to 2 eV in our tests of three dioxides.", "With spin–orbit coupling a gap in r²SCAN+rVV10 is usually too narrow, so it needn't be nearer the real one than the gap without.", "r²SCAN+rVV10 can choose the wrong magnetic order, or give one to a crystal that really has none."], "caution": "Some of these results are doubtful; see the notes after them.", "structure": {"cell": {"a": 6.814, "c": 12.814}, "sites": [["Na", "4e", 0, 0, 0.334], ["Pa", "2a", 0, 0, 0], ["Br", "4f", 0.2911, 0.2911, 0], ["Br", "8j", 0.3015, 0.3015, 0.3398]], "relaxed_in": "r²SCAN+rVV10", "starting_structure": "a calculated one from the Open Quantum Materials Database"}, "values": {"refractive_index_at_long_wavelengths": 1.72, "electronic_permittivity": 2.97, "refractive_index_at_589_nm": 1.75, "refractive_index_at_589_nm_by_polarisation": {"across c": 1.74, "along c": 1.76}, "birefringence_at_long_wavelengths": 0.016, "birefringence_at_589_nm": 0.017, "abbe_number": 38, "onset_of_direct_absorption_at_1_per_μm_eV": 4.73, "onset_above_band_gap_eV": 1.35, "onset_of_direct_absorption_at_10_per_μm_eV": 5.81, "direct_absorption_at_589_nm_per_μm": 0, "efficiency_of_an_ideal_solar_cell_0.5_μm_thick_by_direct_absorption_percent": 0.2}, "ground_state": {"method": "r²SCAN+rVV10", "program": "dft", "energy_above_hull_meV_per_atom": 12, "magnetic_order": "ferromagnetic", "kind_of_order_is_decided_in_this_method": false}, "notes_on_the_results": {"notes": ["Every transition is moved up by 2.13 eV, which makes the least direct gap 3.39 eV, as in HSE06. That is also its band gap, to within 0.02 eV.", "The transition across r²SCAN+rVV10's least direct gap, at R, is forbidden or nearly so: its Kane energy 2|p|²/m is under 0.01 eV. No transition at that point up to 3.0 eV higher has a mean Kane energy of 1 eV.", "Direct absorption that is under 1 per μm, but can still matter in a thick piece, begins at the least direct gap of 3.39 eV.", "The polarisations' onsets lie close together: their spread, from where one reaches 1 per μm to where all do, is 0.07 eV.", "Up to 10 eV, the mean ε₂, smoothed by 0.1 eV, has peaks of 0.30 at 4.9 eV, 1.7 at 6.3 eV and 4.9 at 8.1 eV.", "The shift exceeds the gap that it corrects, so the strength of the absorption near the edge is uncertain. Where that absorption is strong, the index is uncertain too, even at long wavelengths. In a magnet one shift for all transitions is crude, and those within an ion's own shell, which colour many such crystals, are missing. With Pa, spin–orbit coupling could lower the edge by anything from almost nothing to about 1.2 eV, and no value from this spectrum is corrected for that. If p, d or f levels of Pa form a band edge, spin–orbit coupling mixes them, which can brighten a weak or forbidden transition, though not one that parity forbids. r²SCAN+rVV10 misplaces the f levels of Pa, so the transitions from or to them are unreliable.", "The remaining notes are on the crystal's structure and ground state.", "The crystal lies 12 meV per atom above another structure of this formula, one built by analogy with a form of Li₂UBr₆, in space group P-31c.", "The ground state's moments on protactinium are the spins alone, without the orbital moments that spin–orbit coupling brings. The real moments on protactinium, and their order, may be quite different, or they may vanish.", "The magnetic order is undecided, since the lowest states are too close to rank with confidence."]}, "run_times": {"this_property": ["HSE06 single point with band energies (18 atoms, 18 k-points, bands at 5 k-points, spin-polarised): 7.4 min on 16 vCPUs (Intel Xeon).", "HSE06 single point with band energies (18 atoms, 18 k-points, bands at 5 k-points, spin-polarised): 4.2 min on 32 vCPUs (Intel Xeon).", "PBEsol+U single point, 2 runs (18 atoms, 8 k-points, spin-polarised): 17 to 21 s each on 4 vCPUs (Intel Xeon).", "PBEsol+U search for the lowest filling of the orbitals (18 atoms, 8 k-points, spin-polarised, light settings): 58 s on 4 vCPUs (Intel Xeon).", "r²SCAN+rVV10 single point with independent-particle optics, 2 runs (18 atoms, 64 k-points, spin-polarised): 71 s (1 k-point for the optics, 54 empty bands) and 6.7 min (127 empty bands, k·p interpolation between the k-points) on 16 vCPUs (Intel Xeon).", "Together these used 6.4 vCPU-hours."]}}